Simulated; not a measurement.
{"formula": "Pb2CuPaS5", "space_group": "Cmc2_1", "property": "refractive index and optical absorption", "method": {"name": "r²SCAN with spin–orbit coupling, by independent particles, with the shift that would give HSE06's gap without the coupling, and without excitons, local fields or phonons", "program": "dft", "known_error": "In our tests it missed 15 measured gaps of compounds of Tl, Pb or Bi by 0.4 eV on average, mostly too low, and eight refractive indices were 4% too high."}, "notes": ["Each transition is smeared by 0.1 eV, which limits how well an onset is placed.", "The remaining notes are on the crystal's structure and ground state.", "Few compounds of Pa have been made, so a missing competing phase is likelier than usual.", "r²SCAN puts Cu's and Ag's filled d levels too high, so such a compound's gap is typically 0.6 to 1.1 eV too narrow, and can close.", "With spin–orbit coupling a gap in r²SCAN is usually too narrow, so it needn't be nearer the real one than the gap without."], "caution": "Some of these results are doubtful; see the notes after them.", "structure": {"cell": {"a": 3.996, "b": 17.135, "c": 12.686}, "sites": [["Pb", "4a", 0, 0.079, 0], ["Pb", "4a", 0, 0.1207, 0.3315], ["Cu", "4a", 0, 0.4323, 0.2365], ["Pa", "4a", 0, 0.2003, 0.6431], ["S", "4a", 0, 0.0481, 0.6429], ["S", "4a", 0, 0.2892, 0.0046], ["S", "4a", 0, 0.3022, 0.283], ["S", "4a", 0, 0.3548, 0.664], ["S", "4a", 0, 0.4962, 0.8887]], "relaxed_in": "r²SCAN", "starting_structure": "a calculated one from the Alexandria database"}, "values": {"refractive_index_at_long_wavelengths": 2.96, "electronic_permittivity": 8.75, "refractive_index_at_589_nm": 3.45, "refractive_index_at_589_nm_by_polarisation": {"along a": 3.64, "along b": 3.48, "along c": 3.23}, "birefringence_at_long_wavelengths": 0.247, "birefringence_at_589_nm": 0.405, "abbe_number": null, "onset_of_direct_absorption_at_1_per_μm_eV": 1.94, "onset_above_band_gap_eV": 0.41, "onset_of_direct_absorption_at_10_per_μm_eV": 2.52, "direct_absorption_at_589_nm_per_μm": 2.1, "efficiency_of_an_ideal_solar_cell_0.5_μm_thick_by_direct_absorption_percent": 18.2}, "ground_state": {"method": "r²SCAN", "program": "dft", "energy_above_hull_meV_per_atom": 0, "magnetic_order": "none"}, "notes_on_the_results": {"notes": ["Every transition is moved up by 0.97 eV, which without the coupling would make the least direct gap 1.98 eV, as in HSE06. The coupling narrows r²SCAN's least direct gap by 0.15 eV, to 0.87 eV, which the shift makes 1.83 eV. It narrows r²SCAN's band gap by 0.20 eV, and the same change turns the 1.72 eV in HSE06 into 1.53 eV.", "The absorption at 589 nm is rough: near that height above the edge, a sum on this k-mesh without the coupling is up to 60% off the converged absorption. The absorption that is given below without the coupling is the converged one.", "Some polarisation reaches 1 per μm at 1.87 eV, and at 2.04 eV all of them do, a spread of 0.16 eV. By axis, it is first reached at 1.97 eV along a, 1.87 eV along b and 2.04 eV along c.", "Up to 9 eV, the mean ε₂, smoothed by 0.1 eV, has a peak of 11 at 5.0 eV.", "Light of 589 nm lies above the direct gap, so the index there is the real part of a complex one, which we haven't tested and which can change fast with the wavelength. The mean index rises by 0.3678 from 656 to 486 nm, for an Abbe number of 6.7, which doesn't count, since the crystal absorbs at or near those wavelengths.", "Sunlight (AM1.5G) offers 28.1 mA/cm² above the band gap of 1.53 eV, of which a film 500 nm thick on a mirror, with no reflection at its front, absorbs 16.3 by direct transitions. With only the radiative loss of a perfect absorber with that gap, a film's efficiency would be 18.2%. With so indirect a gap a real film also absorbs with a phonon's help, as silicon does, and could be far more efficient. That is as uncertain as the absorption near the edge.", "Without the coupling, by the same functional and shift, absorption would reach 1 per μm at 2.11 eV, which is 0.39 eV above its band gap of 1.72 eV; the spread between polarisations would be 0.08 eV; at 589 nm the absorption would be 0.71 per μm and the index 3.30; a film's efficiency would be 16.8%.", "The shift exceeds the unshifted direct gap with the coupling, so the strength of the absorption near the edge is uncertain. r²SCAN misplaces the f levels of Pa, so the transitions from or to them are unreliable."]}, "run_times": {"this_property": ["r²SCAN single point (18 atoms, 24 k-points): 16 s on 4 vCPUs (AMD EPYC).", "HSE06 single point with band energies (18 atoms, 60 k-points, bands at 4 k-points): 4.1 min on 32 vCPUs (Intel Xeon).", "r²SCAN+SOC single point with band energies (18 atoms, 40 k-points, with a search for the band edges over many further k-points): 25 s on 16 vCPUs (AMD EPYC).", "r²SCAN+SOC single point with independent-particle optics (18 atoms, 144 k-points, 1,152-point k-mesh for the optics, 208 empty bands): 64 min on 32 vCPUs (Intel Xeon).", "r²SCAN single point with independent-particle optics (18 atoms, 144 k-points, 1,152-point k-mesh for the optics, 194 bands): 3.0 min on 16 vCPUs (Intel Xeon).", "r²SCAN single point with independent-particle optics (18 atoms, 80 k-points, 194 bands, k·p interpolation between the k-points): 2.2 min on 4 vCPUs (AMD EPYC).", "Together these used 37 vCPU-hours."]}}